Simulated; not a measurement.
{"formula": "Tl2HfSe3", "space_group": "P2_1/m", "property": "effective masses", "method": {"name": "r²SCAN+rVV10 without spin–orbit coupling or phonons, as the bare bands' conductivity masses, averaged over each edge's carriers at 300 K", "program": "The DFT code and BoltzTraP2 26.3.1", "known_error": "Without spin–orbit coupling, masses in compounds of Tl, Pb, Bi, Po or At can be far off, and in our tests on two lead chalcogenides were about four times the measured ones or more."}, "notes": ["A carrier's mass is the harmonic mean over directions.", "The distance to the next band is the least at one k-point, among the states within 0.1 eV of the edge.", "Spin–orbit coupling on its heavy atoms can change the masses markedly.", "Coordinates of k are in the reciprocal axes of the conventional cell.", "The remaining notes are on the crystal's structure and ground state.", "Without spin–orbit coupling, a narrow gap in r²SCAN+rVV10 of a compound of Sb, Te, Hg or Tl can be too wide as well as too narrow.", "With spin–orbit coupling a gap in r²SCAN+rVV10 is usually too narrow, so it needn't be nearer the real one than the gap without."], "caution": "Some of these results are doubtful; see the notes after them.", "values": {"electron_mass_mₑ": 0.78, "electron_masses_by_direction_mₑ": {"along b": 0.31, "along [10−1]": 1.9, "at 14° from [101]": 8.9}, "electron_density_of_states_mass_mₑ": 1.9, "effective_density_of_conduction_states_at_300_K_per_cm3": 6.6e+19, "conduction_bottom_at": "near k = (0.25, 0, 0.3)", "distance_to_the_next_conduction_band_eV": 0.0, "hole_mass_mₑ": 0.32, "hole_masses_by_direction_mₑ": {"at 23° from a": 0.14, "along b": 0.78, "at 10° from [101]": 0.95}, "hole_density_of_states_mass_mₑ": 0.47, "effective_density_of_valence_states_at_300_K_per_cm3": 8.1e+18, "valence_top_at": "zone-boundary point k = (0.5, 0, −0.5)", "distance_to_the_next_valence_band_eV": 0.62}, "structure": {"cell": {"a": 8.146, "b": 3.882, "c": 10.623, "beta": 97.39}, "sites": [["Tl", "2e", 0.0639, 0.25, 0.1587], ["Tl", "2e", 0.7504, 0.25, 0.5038], ["Hf", "2e", 0.4101, 0.25, 0.8345], ["Se", "2e", 0.1307, 0.25, 0.69], ["Se", "2e", 0.4526, 0.25, 0.2891], ["Se", "2e", 0.6913, 0.25, 0.0139]], "relaxed_in": "r²SCAN+rVV10", "starting_structure": "a measured one from the Crystallography Open Database"}, "ground_state": {"method": "r²SCAN+rVV10", "program": "dft", "energy_above_hull_meV_per_atom": 0, "magnetic_order": "none"}, "notes_on_the_results": {"notes": ["HSE06 puts the conduction bottom at zone-boundary point k = (0.5, 0.5, −0.5), so the electrons' masses may differ from these."]}, "run_times": {"this_property": ["r²SCAN+rVV10 single point with band energies, 6 runs (12 atoms, 72 k-points): from 13 s (bands at 50 k-points) to 42 s (bands at 260 k-points) on 16 vCPUs (AMD EPYC), summing to 2.9 min.", "r²SCAN+rVV10 single point with band energies (12 atoms, 72 k-points, bands at 1 k-point): 20 s on 4 vCPUs (AMD EPYC).", "BoltzTraP2, band interpolation and Boltzmann transport (12 atoms, 3 bands, 743 irreducible k-points): 23 s on 4 vCPUs (AMD EPYC).", "Together these used 50 vCPU-minutes."]}}